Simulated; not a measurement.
{"formula": "Rb6O2BrCl", "space_group": "Cmmm", "property": "Bader charges", "method": {"name": "r²SCAN+rVV10, with Bader's analysis of the density", "program": "our DFT code", "known_error": "In our tests on over 100 crystals, our DFT code's and VASP's mean charges of an element differed by 0.01 e in the median, and by about 0.3 e at most, in perchlorates, where our DFT code's match a calculation with all the electrons."}, "notes": ["A Bader charge is not an oxidation state: in a salt it's usually smaller, and in an alloy it also counts how the atoms share the space.", "Our own script averages the atoms' charges, and gives any maximum of the density on a bond between two like atoms of a non-metal or metalloid to those atoms."], "caution": "The crystal's structure or ground state is in some doubt; see the notes after the results.", "values": {"mean_charges_e": {"Rb": 0.79, "O": -1.52, "Br": -0.84, "Cl": -0.87}, "mean_basin_volumes_Å3": {"Rb": 29.4, "O": 21.1, "Br": 47.5, "Cl": 42.7}}, "structure": {"cell": {"a": 10.551, "b": 10.544, "c": 5.56}, "sites": [["Rb", "4e", 0.25, 0.25, 0], ["Rb", "4h", 0.3156, 0, 0.5], ["Rb", "4j", 0, 0.1912, 0.5], ["O", "4f", 0.25, 0.25, 0.5], ["Br", "2a", 0, 0, 0], ["Cl", "2b", 0.5, 0, 0]], "relaxed_in": "r²SCAN+rVV10", "starting_structure": "a calculated one, made by putting other elements into a structure from the Materials Project or the Crystallography Open Database and relaxing it with the learned potential PET-OMat"}, "ground_state": {"method": "r²SCAN+rVV10", "program": "our DFT code", "energy_above_hull_meV_per_atom": 30, "magnetic_order": "none"}, "notes_on_the_results": {"notes": ["The remaining notes are on the crystal's structure and ground state.", "At its size, the gap in r²SCAN+rVV10 is typically 20 to 40% too narrow, by our tests, and can be under half the real one."]}, "run_times": {"this_property": ["Our DFT code, r²SCAN+rVV10 single point with Bader charges (10 atoms, 128 k-points): 41 s on 4 vCPUs (Intel Xeon)."]}}